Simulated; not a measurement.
{"formula": "GeSb4Te6S", "space_group": "P-3m1", "property": "infrared spectrum", "method": {"name": "r²SCAN+rVV10, from the harmonic vibrations at Γ and the Born charges, with the response to a field in r²SCAN", "program": "dft", "known_error": "In our tests of r²SCAN on 200 measured infrared and Raman lines of 41 crystals, half of the frequencies were within 1.6% and nine in ten within 7%, soft ones worst, but no intensity was compared with a measurement."}, "notes": ["By symmetry, the optical modes are 5A1g + 5Eg, seen in Raman spectra alone; and 6A2u + 6Eu, seen in infrared spectra alone.", "Only a few kinds of bond are examined in naming a mode's motion, so it may also stretch others.", "The lines are at their harmonic, transverse frequencies. Stability away from Γ wasn't calculated. Intensities are areas, averaged over directions and for a mole of the formula as it's written. A relative one has the largest as 100, and is null where symmetry forbids the line. Brackets give the direction of the field that is absorbed. Only the main shares of the kinetic energy are given.", "The remaining notes are on the crystal's structure and ground state.", "Without spin–orbit coupling, a narrow gap in r²SCAN+rVV10 of a compound of Sb, Te, Hg or Tl can be too wide as well as too narrow.", "With spin–orbit coupling a gap in r²SCAN+rVV10 is usually too narrow, so it needn't be nearer the real one than the gap without."], "caution": "Some of these results are doubtful; see the notes after them.", "structure": {"cell": {"a": 4.217, "c": 23.745}, "sites": [["Ge", "1a", 0, 0, 0], ["Sb", "2d", "1/3", "2/3", 0.1566], ["Sb", "2d", "1/3", "2/3", 0.4313], ["Te", "2c", 0, 0, 0.229], ["Te", "2d", "1/3", "2/3", 0.6412], ["Te", "2d", "1/3", "2/3", 0.9288], ["S", "1b", 0, 0, 0.5]], "relaxed_in": "r²SCAN+rVV10", "starting_structure": "a calculated one, made by putting other elements into a structure from the Materials Project or the Crystallography Open Database and relaxing it with the learned potential PET-OMat"}, "values": {"infrared_active_lines": 12, "strongest_line_cm-1": null}, "ground_state": {"method": "r²SCAN+rVV10", "program": "dft", "energy_above_hull_meV_per_atom": 18, "magnetic_order": "none"}, "notes_on_the_results": {"notes": ["In r²SCAN+rVV10 the gap is only 0.29 eV, under the 0.3 eV that we ask of an infrared spectrum. So the spectrum's numbers are only as calculated, and none but the number of lines counts as a value.", "The Born charges, as means over directions and each element's atoms, are 6.72 for Ge, 6.73 for Sb, −4.50 for Te and −6.61 for S. A line's dipole needn't follow from the mean Born charges, since their principal values run from 3.41 to 8.37 for Ge, from 3.10 to 9.31 for Sb, from −7.25 to −0.97 for Te and from −7.62 to −4.57 for S.", "The lowest vibration at Γ, at 14 cm⁻¹, is too near zero to tell whether the crystal would distort.", "Spin–orbit coupling closes the gap in r²SCAN+rVV10, so these values, which leave it out, may be far off."]}, "run_times": {"this_property": ["r²SCAN+rVV10 finite-difference Γ-point phonons with their ground state, 2 runs (12 atoms): 78 s (144 k-points) and 8.9 min (450 k-points) on 16 vCPUs.", "r²SCAN DFPT permittivity and Born charges with their ground state (12 atoms, 144 k-points, 441-point k-mesh for the density and further k-points of its own for the field's response): 97 s on 16 vCPUs (AMD EPYC).", "Together these used 3.2 vCPU-hours."]}}